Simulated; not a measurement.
{"formula": "In4Se3", "space_group": "Pnnm", "property": "spin–orbit splittings at the band edges", "method": {"name": "r²SCAN with spin–orbit coupling", "program": "dft", "known_error": "In our tests on 11 semiconductors with no atom heavier than tellurium, r²SCAN's split-off energies were typically 5% under the measured ones (in Carrier and Wei, arXiv:cond-mat/0403409), while its gaps are usually too narrow, and its spin splittings have had only one test against measurement (Sakano et al., arXiv:1205.3005)."}, "notes": ["The bands, and so the gap, were made self-consistent with spin–orbit coupling, with no atom moved.", "The crystal has an inversion, which with time reversal keeps every level twofold, so no band's spins are split.", "Coordinates of k are in the reciprocal axes of the conventional cell."], "caution": "The crystal's structure or ground state is in some doubt; see the notes after the results.", "values": {"r²SCAN_gap_without_the_coupling_eV": 0.42, "r²SCAN_gap_with_the_coupling_eV": 0.42, "valence_top_at": "Γ", "conduction_bottom_at": "near k = (0, 0.08, 0)", "valence_spin_splitting_meV": 0, "valence_spin_splitting_coefficient_α_eV_Å": 0, "conduction_spin_splitting_meV": 0, "conduction_spin_splitting_coefficient_α_eV_Å": 0}, "measured": ["The measured band gap is about 0.65 eV, at 295 K, by scanning tunnelling spectroscopy, on a cleaved single crystal, taken here to be of the form with space group Pnnm (Galiy et al., Journal of Nano- and Electronic Physics, 2018).", "A measured gap includes the effects of vibrations and of spin–orbit coupling, which usually narrow it, and an optical one is lower again by the exciton's binding. Where the gap is indirect, a value that isn't said to be direct or indirect may be the lowest direct gap.", "Measured: band gap 0.65 eV (approximate).", "Measured: band gap 0.64 eV (orthorhombic, direct)."], "structure": {"cell": {"a": 12.369, "b": 15.302, "c": 4.099}, "sites": [["In", "4g", 0.0251, 0.1865, 0], ["In", "4g", 0.1048, 0.4253, 0], ["In", "4g", 0.1434, 0.0327, 0], ["In", "4g", 0.1607, 0.7099, 0], ["Se", "4g", 0.3432, 0.4241, 0], ["Se", "4g", 0.3484, 0.0957, 0], ["Se", "4g", 0.3609, 0.7704, 0]], "relaxed_in": "r²SCAN+rVV10", "starting_structure": "a calculated one from the Materials Project"}, "ground_state": {"method": "r²SCAN+rVV10", "program": "dft", "energy_above_hull_meV_per_atom": 9, "magnetic_order": "none"}, "notes_on_the_results": {"notes": ["Without the coupling, neither edge is a threefold level that lies clear of the other bands, so no split-off energy is given.", "The remaining notes are on the crystal's structure and ground state.", "In r²SCAN+rVV10, a gap as narrow as this crystal's is often half the real one, or less."]}, "run_times": {"this_property": ["r²SCAN single point (28 atoms, 12 k-points): 23 s on 4 vCPUs (AMD EPYC).", "r²SCAN single point (28 atoms, 60 k-points): 19 s on 16 vCPUs (AMD EPYC).", "r²SCAN single point with band energies, 4 runs (28 atoms, 32 k-points): from 16 s (bands at 7 k-points) to 42 s (bands at 70 k-points) on 16 vCPUs (AMD EPYC), summing to 95 s.", "r²SCAN+SOC single point with band energies (28 atoms, 24 k-points, with a search for the band edges over many further k-points): 82 s on 16 vCPUs (AMD EPYC).", "Together these used 54 vCPU-minutes."]}}